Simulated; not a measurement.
{"formula": "CdInSbTe", "space_group": "R3m", "property": "point defect", "of": {"defect": "Sb vacancy"}, "method": {"name": "HSE06 supercell at one k-point, with the atoms held where r²SCAN+rVV10 left them after a search in PBEsol, and corrected for its size", "program": "VASP 6.6.1, with our DFT code for the band gap and the permittivities, and pydefect 0.10.1 for the correction", "known_error": "Seven anion vacancies' levels were 0.5 eV from measured ones on average."}, "notes": ["Only the nearest neighbours are listed, so longer bonds may be left out.", "The remaining notes are on the crystal's structure and ground state.", "The ground state's two gaps alone don't show whether spin–orbit coupling has inverted the bands.", "Without spin–orbit coupling, a narrow gap in r²SCAN+rVV10 of a compound of Sb, Te, Hg or Tl can be too wide as well as too narrow.", "With spin–orbit coupling a gap in r²SCAN+rVV10 is usually too narrow, unless the bands are inverted, so it needn't be nearer the real one than the gap without."], "caution": "Some of these results are doubtful; see the notes after them.", "values": {"host_band_gap_eV": 0.81, "stable_charges": [3, 1, -1], "further_charges_may_be_stable": true, "transition_levels": [{"charges": "+3/+1", "above_valence_band_eV": 0.21, "below_conduction_band_eV": 0.6}, {"charges": "+1/-1", "above_valence_band_eV": 0.53, "below_conduction_band_eV": 0.28}]}, "structure": {"cell": {"a": 4.605, "c": 22.666}, "sites": [["Cd", "3a", 0, 0, 0], ["In", "3a", 0, 0, 0.4961], ["Sb", "3a", 0, 0, 0.123], ["Te", "3a", 0, 0, 0.6217]], "relaxed_in": "r²SCAN+rVV10", "starting_structure": "a calculated one, made by putting other elements into a structure from the Materials Project or the Crystallography Open Database and relaxing it with the learned potential PET-OMat"}, "ground_state": {"method": "r²SCAN+rVV10", "program": "our DFT code", "energy_above_hull_meV_per_atom": 17, "magnetic_order": "none"}, "notes_on_the_results": {"notes": ["Charges from +3 to −3 were calculated, in a supercell of 48 atoms whose images lie 12.2 Å apart. There, at one mean-value k-point, away from Γ, VASP relaxed 20 defect structures with PBEsol, and then, with r²SCAN+rVV10, the best at each charge that the defect held. A relaxation stops, often at its first step in the second functional, once it is predicted to gain under 4 meV more in the first or 8 meV in the second, and that gain is counted. One that runs out of steps may have up to 50 meV left. The size correction (after Kumagai and Oba) uses a static permittivity of 13.3 to 13.8 by axis. Across a direct gap of only 0.54 eV that permittivity may be too large, and so the correction too small.", "VASP then ran HSE06 on six of the defect's structures and on the perfect cell, with the atoms held. Those are the states that were stable in r²SCAN or might become so, and the hybrid hasn't tested any other charge. The valence-band top is the perfect cell's highest level, moved by r²SCAN's step from its k-point to the true top, and the gap of 0.8 eV is HSE06's by our DFT code. These values leave out spin–orbit coupling, which narrows the ground state's gap by 0.23 eV.", "As the Fermi level rises through the gap, the defect's charge goes from +3 to +1, then −1. (+3/+1) lies 0.21 eV above the valence-band top and 0.60 eV below the conduction-band bottom. It takes more than one electron at once (negative U), and there the charge +2 lies 0.28 eV higher. (+1/−1) lies 0.53 eV above the valence-band top and 0.28 eV below the conduction-band bottom. It takes more than one electron at once (negative U), and there the charge 0 lies 0.20 eV higher.", "Counting from the valence-band top, the study from r²SCAN+rVV10's energies, in the same gap, has (+1/−1) at 0.34 eV.", "At a charge of +3, its nearest Cd (at first 2.79 Å away) moves about 0.8 Å outwards, and its 3 nearest In (at first 2.81 Å away) move about 0.7 Å outwards. At a charge of +1, its nearest Cd (at first 2.79 Å away) moves about 0.8 Å outwards, and its 3 nearest In (at first 2.81 Å away) move by up to 0.7 Å outwards and 0.6 Å inwards. At a charge of −1, one In atom nearby moves 1.2 Å towards the site, and then has 1 Te at 2.95 Å, 2 In at 3.03 Å and 2 Sb at 3.08 Å, while 2 other In atoms move 0.6 Å towards the site.", "That near the valence-band top, and at so high a charge, (+3/+1) may not lie in the gap at all, given the error of the correction for the cell's size.", "The study in r²SCAN has these doubts, which the hybrid hasn't tested. With the Fermi level at the valence-band top, Te on Sb's site and a distant vacancy of Te together cost 0.8 eV less, so there this vacancy may turn into such a pair."]}, "run_times": {"this_property": ["Our DFT code, r²SCAN single point, 2 runs (4 atoms): 4 s (64 k-points) and 8 s (256 k-points) on 4 vCPUs (Intel Xeon 6975P-C).", "Our DFT code, r²SCAN single point with band energies, 3 runs (4 atoms, 196 k-points): from 5 s (bands at 3 k-points) to 24 s (bands at 98 k-points) on 4 vCPUs, summing to 34 s.", "Our DFT code, HSE06 single point (4 atoms, 108 k-points): 27 s on 16 vCPUs (AMD EPYC).", "Our DFT code, r²SCAN DFPT Γ-point phonons, permittivity and Born charges with their ground state (4 atoms, 256 k-points, further k-points of its own for the field's response): 2.1 min on 4 vCPUs (Intel Xeon 6975P-C).", "pydefect, finite-size charge corrections, 28 runs: 1 to 4 s each on 4 vCPUs (AMD EPYC), summing to 70 s.", "Its runs, timed or not, include those on the perfect crystal, and the semilocal search for the defect's structures."]}}